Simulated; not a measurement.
{"formula": "CrSi2", "space_group": "I4/mmm", "property": "electric field gradients and quadrupole couplings", "method": {"name": "r²SCAN", "program": "dft", "known_error": "In our tests on 74 crystals, 83 quadrupole couplings of various elements lay typically 10% from the measured ones, and within 25% four times in five, though small ones can be far off."}, "notes": ["The gradients are for atoms at rest. Vzz is the tensor's principal value of largest size. A coupling is the size of eQVzz/h, for the isotope's tabulated quadrupole moment Q (Stone, IAEA, INDC(NDS)-0833, 2021)."], "caution": "Some of these results are doubtful; see the notes after them.", "values": {"sites": {"Cr": {"Vzz_1e21_V_per_m2": -4.48, "asymmetry": 0.0, "Vzz_axis": "along c (towards a neighbouring Si)", "isotope": "53Cr", "quadrupole_coupling_size_MHz": 16.2, "highest_NQR_line_MHz": 8.12}, "Si": {"Vzz_1e21_V_per_m2": -1.54, "asymmetry": 0.0}}}, "structure": {"cell": {"a": 3.053, "c": 7.472}, "sites": [["Cr", "2a", 0, 0, 0], ["Si", "4e", 0, 0, 0.3373]], "relaxed_in": "r²SCAN", "starting_structure": "a calculated one from the Open Quantum Materials Database"}, "ground_state": {"method": "r²SCAN", "program": "dft", "energy_above_hull_meV_per_atom": 0, "magnetic_order": "none"}, "notes_on_the_results": {"notes": ["By Löwdin's projections, Cr's d orbitals hold 5.63 electrons, and dxy + dx²−y² − (dxz + dyz)/2 − dz² is −0.15, with z along the axis of Vzz. These counts move charge from anions to cations, so they compare only between sites with like neighbours, and to about 0.03 electron. A positive imbalance makes Vzz more positive, but uneven p orbitals, which aren't counted, often outweigh it.", "At Si, a coarser mesh of k-points may change the gradient by up to a quarter, or by 0.04 × 10²¹ V/m² where it is small."]}, "run_times": {"this_property": ["r²SCAN single point with electric field gradients (3 atoms, 30,375 k-points): 8 s on 16 vCPUs (AMD EPYC).", "r²SCAN single point with electric field gradients (3 atoms, 11,979 k-points): 10 s on 4 vCPUs (AMD EPYC).", "r²SCAN single point (3 atoms, 6,561 k-points): 7 s on 4 vCPUs (AMD EPYC).", "Together these used 3.3 vCPU-minutes."]}}